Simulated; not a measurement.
{"formula": "CaCr2O4", "space_group": "Cmcm", "property": "relaxed structure and formation energy", "method": {"name": "r²SCAN+U (U = 1 eV on Cr)", "program": "dft", "known_error": "On oxides and halides with a U in our tests, it missed measured formation enthalpies by 0.03 eV per atom and volumes by 1% on average. Its competing phases and elements may have used any of our builds. Put on one zero, their energies agreed within 0.13 meV per atom in nine of ten, but about one magnetic run in fifty ended in another state."}, "notes": ["A learned potential took the relaxation's first steps, and DFT finished it. No distortion of lower symmetry was looked for, except any that an order of spins or orbitals brings, so the crystal may be unstable against one.", "The hull is built from a list of measured and predicted phases of these elements, in the same method. Most of those were relaxed by a learned potential and then loosely by DFT, which in a few left the potential's cell as it was.", "The energies of the metals with a U, and of O₂, F₂ and Cl₂, each have a shift that is fitted to measured formation enthalpies.", "A label such as O1 counts that element's sites, in the structure's order.", "The formation energy is relative to fcc Ca, Cr's fitted energy and O₂'s fitted energy.", "The relaxed crystal is itself among the listed phases, one from the Materials Project.", "Its gap is called direct or indirect in the zone of the magnetic cell, which is twice as large as the crystal's primitive cell and folds its bands.", "In our tests on oxides, the gap in r²SCAN with a U missed measured ones by 0.5 eV on average, and was about as often too wide as too narrow.", "r²SCAN+U can choose the wrong magnetic order, or give one to a crystal that really has none."], "structure": {"cell": {"a": 3, "b": 9.673, "c": 9.951}, "sites": [["Ca", "4c", 0, 0.1125, 0.25], ["Cr", "8f", 0, 0.3662, 0.0684], ["O", "4a", 0, 0, 0], ["O", "4c", 0, 0.4402, 0.25], ["O", "8f", 0, 0.264, 0.6061]], "relaxed_in": "r²SCAN+U (U = 1 eV on Cr)", "before_relaxation": {"source": "a calculated one from the Alexandria database", "space_group": "Cmcm", "cell": {"a": 3.041, "b": 9.914, "c": 10.081}, "sites": [["Ca", "4c", 0, 0.1109, 0.25], ["Cr", "8f", 0, 0.3647, 0.0694], ["O", "4a", 0, 0, 0], ["O", "4c", 0, 0.4438, 0.25], ["O", "8f", 0, 0.2647, 0.6069]]}}, "values": {"formation_energy_eV_per_atom": -2.656, "energy_above_hull_meV_per_atom": 53, "band_gap_eV": 2.77, "gap_is_direct": false, "least_direct_gap_eV": 2.81, "density_g_per_cm3": 4.79, "volume_Å3_per_atom": 10.31, "magnetic_order": "antiferromagnetic", "kind_of_order_is_decided_in_this_method": true, "net_moment_μB_per_formula_unit": 0.0, "dimensions_of_bonding": 3, "is_polar": false, "nearest_neighbours_Å": {"Cr–O": 1.94, "Ca–O": 2.24}, "neighbours": {"Ca": "8 O (2 at 2.24, 4 at 2.39 and 2 at 2.72 Å) [1 more O at 3.17 Å]", "Cr": "6 O at 1.94 to 2.10 Å [CrO₆ octahedron, angles 81 to 98°]", "O1": "4 Cr at 2.10 Å and 2 Ca at 2.72 Å", "O2": "2 Cr at 1.94 Å (137° apart) and 2 Ca at 2.24 Å", "O3": "3 Cr (2 at 1.99 and 1 at 2.00 Å) and 2 Ca at 2.39 Å"}, "shortest_distances_of_other_pairs_Å": {"Cr–Cr": 2.93, "Ca–Ca": 3.0, "Ca–Cr": 3.05}, "lowest_mixture_of_other_formulas": [{"formula": "Cr2O3", "space_group": "R-3c", "share_of_atoms": 0.714, "formation_energy_eV_per_atom": -2.375, "structure_is_from": "the Materials Project"}, {"formula": "CaO", "space_group": "Fm-3m", "share_of_atoms": 0.286, "formation_energy_eV_per_atom": -3.293, "structure_is_from": "the Materials Project"}], "energy_above_that_mixture_meV_per_atom": -18}, "measured": ["Measured on CaCr2O4 (phase not stated): density 4.8 g/cm³ (pycnometry).", "Measured on CaCr2O4 (phase not stated): formation enthalpy -1830 kJ/mol, or -2.709 eV/atom (298 K).", "Measured on CaCr2O4 (phase not stated): formation enthalpy -1830 kJ/mol (298 K).", "Measured on CaCr2O4 (Pnma): formation enthalpy -1830 kJ/mol, or -2.71 eV/atom (298 K, thermochemical tables).", "Measured on CaCr2O4 (Pmmn): volume 11.79 Å³/atom (diffraction)."], "notes_on_the_results": {"notes": ["Through its 8 O, Ca shares faces with 2 Ca, edges with 10 Cr, and corners with 2 Ca and 4 Cr. Through its 6 O, Cr shares edges with 5 Ca and 5 Cr, and corners with 2 Ca and 3 Cr (Cr–O–Cr 137 to 180°).", "The crystal lies 53 meV per atom above another structure of this formula, a measured one (COD 2002210) in space group Pnma. That structure has a formation energy of −2.708 eV per atom and 10.2 Å³ per atom, and is listed with 28 atoms in its primitive cell. On its own mesh of k-points, that structure's gap is 3.2 eV in r²SCAN+U (a full calculation may find another magnetic order, and a gap that differs by about 1 eV).", "Occupations of the d shells' natural orbitals, out of 1 for each spin, with U = 1 eV on Cr: Cr, majority 0.98 × 3, 0.32, 0.29 and minority 0.25, 0.22, 0.11, 0.10, 0.09."]}, "run_times": {"relaxation_and_ground_state": ["The learned potential PET-OMat, first guess at the structure, which DFT may not use (14 atoms): 11 s on 4 vCPUs (AMD EPYC).", "r²SCAN+U single point, 12 runs: from 10 s (14 atoms, 80 k-points, light settings) to 21 s (14 atoms, 80 k-points, spin-polarised, light settings) on 4 vCPUs (AMD EPYC), summing to 3.1 min.", "r²SCAN+U single point, 6 runs (spin-polarised): from 8 s (28 atoms, 48 k-points, light settings) to 15 s (28 atoms, 144 k-points) on 16 vCPUs (AMD EPYC), summing to 62 s.", "r²SCAN+U relaxation, 3 runs (spin-polarised): from 10 s (28 atoms, 40 k-points, 5 steps) to 17 s (28 atoms, 32 k-points, 6 steps) on 16 vCPUs (AMD EPYC), summing to 39 s.", "r²SCAN+U single point with band energies, 2 runs (28 atoms, 144 k-points, spin-polarised): 18 s (bands at 12 k-points) and 33 s (bands at 75 k-points) on 16 vCPUs (AMD EPYC).", "Together these used 54 vCPU-minutes."]}}